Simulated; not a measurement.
{"formula": "FeGa3", "space_group": "P4_2/mnm", "property": "an error bar on a formation energy", "method": {"name": "BEEF-vdW's ensemble, starting from the crystal as relaxed in r²SCAN", "program": "VASP 6.6.1", "settings": {"compare": "elements"}, "run_in": "BEEF-vdW", "as_run": ["Energies in BEEF-vdW, by VASP. Each spread is one standard deviation over its ensemble of functionals, with the structures and densities held.", "The crystal was relaxed again in BEEF-vdW, without spin, as its ground state had no moments, and its volume grew by 5.9%."], "by_quantity": ["formation energy: BEEF-vdW, with its ensemble's spread"], "in_general": "The crystal, its elements and competing phases are relaxed in BEEF-vdW, a trained functional with an ensemble of variants (Wellendorff et al., 2012). Of our 124 nonmagnetic compounds, 65% had a measured enthalpy within one spread. BEEF-vdW's formation enthalpies were 0.18 eV per atom too shallow for insulators, 0.12 for carbides, nitrides and borides, and about right for intermetallics. The spread misses errors that all variants share, as in NiO. VASP gives the energies, their parts, forces and stresses, and ASE makes the ensemble's members from the parts. Our own scripts step the structures to their minima, take differences between phases, and work out the members' spread and shares."}, "notes": ["Energies in BEEF-vdW, by VASP. Each spread is one standard deviation over its ensemble of functionals, with the structures and densities held.", "It wasn't set against any competing phase."], "structure": {"cell": {"a": 6.185, "c": 6.495}, "sites": [["Fe", "4f", 0.157, 0.157, 0], ["Ga", "4c", 0, 0.5, 0], ["Ga", "8j", 0.3447, 0.3447, 0.2637]], "relaxed_in": "r²SCAN", "starting_structure": "a measured one from the Crystallography Open Database"}, "values": {"formation_energy_in_BEEF-vdW_in_eV_per_atom": -0.173, "spread_of_the_formation_energy_over_BEEF-vdW's_ensemble_in_eV_per_atom": 0.076}, "notes_on_the_results": {"notes": ["The crystal was relaxed again in BEEF-vdW, without spin, as its ground state had no moments, and its volume grew by 5.9%.", "Formation energy: −0.173 eV per atom, with a spread of 0.076, from ferromagnetic bcc Fe (space group Im-3m) and α-Ga (space group Cmce)."], "on_the_method": {"uncertainty_of_the_calculation": {"formation energy": "0.08 eV per atom"}}}, "run_times": {"this_calculation": ["VASP, BEEF-vdW single point, 3 runs (16 atoms): from 35 s (3×3×3 k-mesh, light settings) to 2.2 min (128 k-points) on 32 vCPUs, summing to 4.1 min.", "The learned potential PET-OMat, finite-difference Hessian to precondition DFT's relaxation (16 atoms): 9 s on 4 vCPUs (AMD EPYC).", "VASP, BEEF-vdW relaxation (16 atoms, 36 k-points, 4 steps): 2.5 min on 32 vCPUs (Intel Xeon).", "VASP, BEEF-vdW single point with its error ensemble (16 atoms, 5×5×5 k-mesh): 68 s on 32 vCPUs (Intel Xeon).", "VASP, BEEF-vdW single point with its error ensemble, 2 runs: 33 s (1 atom, 21×21×21 k-mesh, spin-polarised) and 2.6 min (4 atoms, 1,440 k-points) on 16 vCPUs.", "Together these used 4.9 vCPU-hours."]}}